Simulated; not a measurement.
{"formula": "WMoTe2Se2", "space_group": "P3m1", "property": "refractive index and optical absorption", "method": {"name": "r²SCAN with spin–orbit coupling, by independent particles, with the shift that would give HSE06's gap without the coupling, and without excitons, local fields or phonons", "program": "dft", "known_error": "In our tests it missed 15 measured gaps of compounds of Tl, Pb or Bi by 0.4 eV on average, mostly too low, and eight refractive indices were 4% too high."}, "notes": ["Each transition is smeared by 0.1 eV, which limits how well an onset is placed.", "Local fields would lower the index and the absorption most for light polarised perpendicular to its layers. In our tests on four layered semiconductors, that index less the one within the layers was 0.2 to 0.6 too high, so a large birefringence may be half the real one, and a small one many times too small or of the wrong sign.", "The onsets share the error of HSE06's gap. In our tests on 150 semiconductors to which it gave 1 to 4 eV, HSE06 missed the measured gap by 0.3 eV on average, and was up to about 1 eV too narrow in ionic ones.", "The remaining notes are on the crystal's structure and ground state.", "Without spin–orbit coupling, a narrow gap in r²SCAN+rVV10 of a compound of Sb, Te, Hg or Tl can be too wide as well as too narrow."], "caution": "The crystal's structure or ground state is in some doubt; see the notes after the results.", "structure": {"cell": {"a": 3.419, "c": 13.681}, "sites": [["W", "1a", 0, 0, 0], ["Mo", "1b", "1/3", "2/3", 0.4687], ["Te", "1a", 0, 0, 0.6041], ["Te", "1b", "1/3", "2/3", 0.8643], ["Se", "1a", 0, 0, 0.3513], ["Se", "1b", "1/3", "2/3", 0.1178]], "relaxed_in": "r²SCAN+rVV10", "starting_structure": "a calculated one from the Alexandria database"}, "values": {"refractive_index_at_long_wavelengths": 3.71, "electronic_permittivity": 13.8, "refractive_index_at_589_nm": 4.58, "refractive_index_at_589_nm_by_polarisation": {"across c": 4.98, "along c": 3.71}, "birefringence_at_long_wavelengths": 0.784, "birefringence_at_589_nm": 1.274, "abbe_number": null, "onset_of_direct_absorption_at_1_per_μm_eV": 1.47, "onset_above_band_gap_eV": 0.54, "onset_of_direct_absorption_at_10_per_μm_eV": 1.84, "direct_absorption_at_589_nm_per_μm": 20, "efficiency_of_an_ideal_solar_cell_0.5_μm_thick_by_direct_absorption_percent": 18.2}, "ground_state": {"method": "r²SCAN+rVV10", "program": "dft", "energy_above_hull_meV_per_atom": 52, "magnetic_order": "none"}, "notes_on_the_results": {"notes": ["Every transition is moved up by 0.31 eV, which without the coupling would make the least direct gap 1.50 eV, as in HSE06. The coupling narrows r²SCAN's least direct gap by 0.24 eV, to 0.95 eV, which the shift makes 1.26 eV. It narrows r²SCAN's band gap by 0.06 eV, and the same change turns the 1.00 eV in HSE06 into 0.94 eV.", "Some polarisation reaches 1 per μm at 1.46 eV, and at 1.86 eV all of them do, a spread of 0.40 eV. By axis, it is first reached at 1.46 eV across c and 1.86 eV along c.", "Up to 8 eV, the mean ε₂, smoothed by 0.1 eV, has peaks of 16 at 3.0 eV and 15 at 4.0 eV.", "Light of 589 nm lies above the direct gap, so the index there is the real part of a complex one, which we haven't tested and which can change fast with the wavelength. The mean index doesn't rise from 656 nm to 486, where it is 4.57 and 4.24, so it has no Abbe number.", "Sunlight (AM1.5G) offers 51.6 mA/cm² above the band gap of 0.94 eV, of which a film 500 nm thick on a mirror, with no reflection at its front, absorbs 31.1 by direct transitions. With only the radiative loss of a perfect absorber with that gap, a film's efficiency would be 18.2%. With so indirect a gap a real film also absorbs with a phonon's help, as silicon does, and could be far more efficient.", "Without the coupling, by the same functional and shift, absorption would reach 1 per μm at 1.58 eV, which is 0.58 eV above its band gap of 1.00 eV; the spread between polarisations would be 0.47 eV; at 589 nm the absorption would be 21 per μm and the index 4.63; a film's efficiency would be 17.0%.", "The remaining notes are on the crystal's structure and ground state.", "Another structure of this formula, one from the Materials Project in space group P-3m1, lies 18 meV per atom below the crystal."]}, "run_times": {"this_property": ["r²SCAN single point, 2 runs (6 atoms): 6 s (98 k-points) and 9 s (288 k-points) on 4 vCPUs (AMD EPYC).", "r²SCAN single point with band energies, 3 runs (6 atoms, 225 k-points): from 10 s (bands at 15 k-points) to 25 s (bands at 116 k-points) on 4 vCPUs (AMD EPYC), summing to 47 s.", "HSE06 single point with band energies (6 atoms, 144 k-points, bands at 5 k-points): 37 s on 16 vCPUs (AMD EPYC).", "HSE06 single point (6 atoms, 144 k-points): 19 s on 16 vCPUs (AMD EPYC).", "r²SCAN+SOC single point with band energies (6 atoms, 144 k-points, with a search for the band edges over many further k-points): 13 s on 16 vCPUs (AMD EPYC).", "r²SCAN+SOC single point with independent-particle optics (6 atoms, 225 k-points, 14,400-point k-mesh for the optics, 166 bands): 10 min on 16 vCPUs (AMD EPYC).", "r²SCAN single point with independent-particle optics (6 atoms, 225 k-points, 14,400-point k-mesh for the optics, 83 bands): 78 s on 16 vCPUs (AMD EPYC).", "r²SCAN single point with independent-particle optics (6 atoms, 300 k-points, 83 bands, k·p interpolation between the k-points): 43 s on 4 vCPUs (AMD EPYC).", "Together these used 3.5 vCPU-hours."]}}